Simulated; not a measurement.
{"formula": "Na2MnU2(C2O4)6·4H2O", "space_group": "P-1", "property": "Bader charges", "method": {"name": "r²SCAN+U (U = 1.7 eV on Mn and 1 eV on uranium), with Bader's analysis of the density", "program": "our DFT code", "known_error": "In our tests on over 100 crystals, our DFT code's and VASP's mean charges of an element differed by 0.01 e in the median, and by about 0.3 e at most, in perchlorates, where our DFT code's match a calculation with all the electrons."}, "notes": ["Sites are numbered by element in the order of the structure's list, and are given only where an element's atoms differ by 0.05 e or more.", "A Bader charge is not an oxidation state: in a salt it's usually smaller, and in an alloy it also counts how the atoms share the space.", "Our own script averages the atoms' charges, and gives any maximum of the density on a bond between two like atoms of a non-metal or metalloid to those atoms.", "The values leave out spin–orbit coupling.", "The remaining notes are on the crystal's structure and ground state.", "The ground state's moments on uranium are the spins alone, without the orbital moments that spin–orbit coupling brings. The real moments on uranium, and their order, may be quite different, or they may vanish.", "In our tests on oxides, the gap in r²SCAN with a U missed measured ones by 0.5 eV on average, and was about as often too wide as too narrow.", "r²SCAN+U can choose the wrong magnetic order, or give one to a crystal that really has none."], "caution": "The crystal's structure or ground state is in some doubt; see the notes after the results.", "structure": {"cell": {"a": 6.466, "b": 7.861, "c": 12.796, "alpha": 75.73, "beta": 85.05, "gamma": 68.97}, "sites": [["Na", "2i", 0.2492, 0.8357, 0.2874], ["Mn", "1a", 0, 0, 0], ["U", "2i", 0.265, 0.3375, 0.3033], ["H", "2i", 0.1701, 0.2038, 0.8168], ["H", "2i", 0.2517, -0.0062, 0.8066], ["H", "2i", 0.3357, 0.0509, 0.1007], ["H", "2i", 0.4328, 0.8481, 0.0772], ["C", "2i", 0.0267, 0.5901, 0.4787], ["C", "2i", 0.1895, 0.7516, 0.7256], ["C", "2i", 0.202, 0.5845, 0.057], ["C", "2i", 0.2814, 0.5457, 0.72], ["C", "2i", 0.3081, 0.3822, 0.0418], ["C", "2i", 0.4729, 0.9317, 0.4744], ["O", "2i", 0.0167, 0.171, 0.2723], ["O", "2i", 0.0412, 0.2873, 0.4682], ["O", "2i", 0.1368, 0.5987, 0.3928], ["O", "2i", 0.1395, 0.7175, 0.9773], ["O", "2i", 0.1432, 0.466, 0.7253], ["O", "2i", 0.1947, 0.0761, 0.8567], ["O", "2i", 0.1871, 0.5971, 0.1544], ["O", "2i", 0.299, 0.9405, 0.0999], ["O", "2i", 0.3329, 0.2582, 0.131], ["O", "2i", 0.3299, 0.827, 0.7283], ["O", "2i", 0.36, 0.3528, 0.9517], ["O", "2i", 0.3855, -0.001, 0.3819], ["O", "2i", 0.4822, 0.2329, 0.4728], ["O", "2i", 0.4872, 0.4745, 0.7109]], "relaxed_in": "r²SCAN+U (U = 1.7 eV on Mn and 1 eV on uranium)", "starting_structure": "a measured one from the Crystallography Open Database"}, "values": {"mean_charges_e": {"Na": 0.91, "Mn": 1.62, "U": 2.81, "H": 0.64, "C": 1.76, "O": -1.26}, "charges_of_unlike_sites_e": {"O1": -1.26, "O2": -1.24, "O3": -1.26, "O4": -1.26, "O5": -1.26, "O6": -1.27, "O7": -1.25, "O8": -1.29, "O9": -1.25, "O10": -1.26, "O11": -1.24, "O12": -1.26, "O13": -1.24, "O14": -1.26}, "mean_basin_volumes_Å3": {"Na": 9.4, "Mn": 10.4, "U": 15.7, "H": 1.8, "C": 5.0, "O": 15.7}}, "ground_state": {"method": "r²SCAN+U", "program": "our DFT code", "energy_above_hull_meV_per_atom": 46, "magnetic_order": "ferromagnetic", "kind_of_order_is_decided_in_this_method": false}, "notes_on_the_results": {"notes": ["The basins leave out 3% of the cell, where the density is under 0.001 electrons per bohr³.", "The remaining notes are on the crystal's structure and ground state.", "The magnetic order is undecided, since the lowest states are too close to rank with confidence."]}, "run_times": {"this_property": ["Our DFT code, r²SCAN+U single point with Bader charges (53 atoms, 96 k-points, spin-polarised): 5.0 min on 16 vCPUs (AMD EPYC)."]}}